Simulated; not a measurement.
{"formula": "SrCa3La2Sb2O12", "space_group": "P1", "property": "electric field gradients and quadrupole couplings", "method": {"name": "r²SCAN", "program": "dft", "known_error": "In our tests on 74 crystals, 83 quadrupole couplings of various elements lay typically 10% from the measured ones, and within 25% four times in five, though small ones can be far off."}, "notes": ["The gradients are for atoms at rest. Vzz is the tensor's principal value of largest size. A coupling is the size of eQVzz/h, for the isotope's tabulated quadrupole moment Q (Stone, IAEA, INDC(NDS)-0833, 2021). A site's number counts its element's sites in the structure's order.", "Spin–orbit coupling is left out, which can move the gradients at and beside Sb. In our tests it moved some heavy elements' by next to nothing, and Bi's in Bi₂Se₃ by over half.", "The remaining notes are on the crystal's structure and ground state.", "The gap in r²SCAN is typically 20 to 30% too narrow, by our tests."], "caution": "Some of these results are doubtful; see the notes after them.", "values": {"sites": {"Sr": {"Vzz_1e21_V_per_m2": -4.79, "asymmetry": 0.22, "isotope": "87Sr", "quadrupole_coupling_size_MHz": 35.3, "highest_NQR_line_MHz": 5.87}, "Ca1": {"Vzz_1e21_V_per_m2": 0.8, "asymmetry": 0.88, "isotope": "43Ca", "quadrupole_coupling_size_MHz": 0.784, "highest_NQR_line_MHz": 0.154}, "Ca2": {"Vzz_1e21_V_per_m2": -2.92, "asymmetry": 0.38, "isotope": "43Ca", "quadrupole_coupling_size_MHz": 2.88, "highest_NQR_line_MHz": 0.608}, "Ca3": {"Vzz_1e21_V_per_m2": -1.07, "asymmetry": 0.29, "isotope": "43Ca", "quadrupole_coupling_size_MHz": 1.05, "highest_NQR_line_MHz": 0.223}, "La1": {"Vzz_1e21_V_per_m2": -15.0, "asymmetry": 0.29, "isotope": "139La", "quadrupole_coupling_size_MHz": 74.9, "highest_NQR_line_MHz": 15.9}, "La2": {"Vzz_1e21_V_per_m2": -11.2, "asymmetry": 0.25, "isotope": "139La", "quadrupole_coupling_size_MHz": 55.8, "highest_NQR_line_MHz": 11.9}, "Sb1": {"Vzz_1e21_V_per_m2": -2.72, "asymmetry": 0.56, "Vzz_axis": "at 17° to its shortest bond (to O)", "isotope": "121Sb", "quadrupole_coupling_size_MHz": 35.8, "highest_NQR_line_MHz": 10.2}, "Sb2": {"Vzz_1e21_V_per_m2": 1.95, "asymmetry": 0.49, "Vzz_axis": "at 29° to its shortest bond (to O)", "isotope": "121Sb", "quadrupole_coupling_size_MHz": 25.6, "highest_NQR_line_MHz": 7.36}, "O1": {"Vzz_1e21_V_per_m2": 6.91, "asymmetry": 0.19, "isotope": "17O", "quadrupole_coupling_size_MHz": 4.28, "highest_NQR_line_MHz": 1.27}, "O2": {"Vzz_1e21_V_per_m2": 6.57, "asymmetry": 0.63, "isotope": "17O", "quadrupole_coupling_size_MHz": 4.07, "highest_NQR_line_MHz": 1.14}, "O3": {"Vzz_1e21_V_per_m2": 6.79, "asymmetry": 0.59, "isotope": "17O", "quadrupole_coupling_size_MHz": 4.2, "highest_NQR_line_MHz": 1.19}, "O4": {"Vzz_1e21_V_per_m2": 6.83, "asymmetry": 0.2, "isotope": "17O", "quadrupole_coupling_size_MHz": 4.23, "highest_NQR_line_MHz": 1.26}, "O5": {"Vzz_1e21_V_per_m2": 7.11, "asymmetry": 0.28, "isotope": "17O", "quadrupole_coupling_size_MHz": 4.4, "highest_NQR_line_MHz": 1.3}, "O6": {"Vzz_1e21_V_per_m2": 6.87, "asymmetry": 0.15, "isotope": "17O", "quadrupole_coupling_size_MHz": 4.25, "highest_NQR_line_MHz": 1.27}, "O7": {"Vzz_1e21_V_per_m2": 7.21, "asymmetry": 0.19, "isotope": "17O", "quadrupole_coupling_size_MHz": 4.47, "highest_NQR_line_MHz": 1.33}, "O8": {"Vzz_1e21_V_per_m2": 6.76, "asymmetry": 0.41, "isotope": "17O", "quadrupole_coupling_size_MHz": 4.18, "highest_NQR_line_MHz": 1.22}, "O9": {"Vzz_1e21_V_per_m2": 6.62, "asymmetry": 0.39, "isotope": "17O", "quadrupole_coupling_size_MHz": 4.1, "highest_NQR_line_MHz": 1.2}, "O10": {"Vzz_1e21_V_per_m2": 6.75, "asymmetry": 0.23, "isotope": "17O", "quadrupole_coupling_size_MHz": 4.18, "highest_NQR_line_MHz": 1.24}, "O11": {"Vzz_1e21_V_per_m2": 7.14, "asymmetry": 0.27, "isotope": "17O", "quadrupole_coupling_size_MHz": 4.42, "highest_NQR_line_MHz": 1.31}, "O12": {"Vzz_1e21_V_per_m2": 6.93, "asymmetry": 0.05, "isotope": "17O", "quadrupole_coupling_size_MHz": 4.29, "highest_NQR_line_MHz": 1.29}}}, "structure": {"cell": {"a": 5.719, "b": 5.911, "c": 8.215, "alpha": 90.05, "beta": 90.09, "gamma": 90.08}, "sites": [["Sr", "1a", 0.0003, -0.0008, 0.0018], ["Ca", "1a", 0.4883, 0.9548, 0.7495], ["Ca", "1a", 0.5005, 0.4031, 0.5016], ["Ca", "1a", 0.9864, 0.4476, 0.2534], ["La", "1a", 0.4722, 0.5019, -0.0004], ["La", "1a", 0.9754, 0.8988, 0.4981], ["Sb", "1a", 0.4854, 0.9536, 0.2541], ["Sb", "1a", 0.9897, 0.4506, 0.7476], ["O", "1a", 0.1005, 0.4926, 0.5199], ["O", "1a", 0.1749, 0.7249, 0.8073], ["O", "1a", 0.2042, 0.7662, 0.2124], ["O", "1a", 0.2703, 0.2682, 0.8039], ["O", "1a", 0.314, 0.2365, 0.1923], ["O", "1a", 0.3811, 1.0058, 0.4827], ["O", "1a", 0.5756, 0.9071, 0.0221], ["O", "1a", 0.6663, 0.6747, 0.3161], ["O", "1a", 0.7103, 0.6369, 0.6944], ["O", "1a", 0.7704, 0.1334, 0.3021], ["O", "1a", 0.8131, 0.1709, 0.6892], ["O", "1a", 0.8798, 0.4209, 0.9792]], "relaxed_in": "r²SCAN", "starting_structure": "a calculated one from the Materials Project"}, "ground_state": {"method": "r²SCAN", "program": "dft", "energy_above_hull_meV_per_atom": 0, "magnetic_order": "none"}, "notes_on_the_results": {"notes": ["By Löwdin's projections, Sb1's p orbital along the axis of Vzz holds 0.60 electrons, and the two across it 0.60 each on average; Sb2's p orbital along the axis of Vzz holds 0.60 electrons, and the two across it 0.60 each on average. These counts move charge from anions to cations, so they compare only between sites with like neighbours, and to about 0.03 electron. In our tests an imbalance of under 0.2 electron followed the gradient poorly.", "Where the asymmetry is near 1, Vzz's sign and axis say little."]}, "run_times": {"this_property": ["r²SCAN single point with electric field gradients (20 atoms, 150 k-points): 25 s on 16 vCPUs (AMD EPYC).", "r²SCAN single point (20 atoms, 150 k-points): 33 s on 16 vCPUs (AMD EPYC).", "Together these used 15 vCPU-minutes."]}}